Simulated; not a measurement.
{"formula": "Na4Fe2O5", "space_group": "P2_1/c", "property": "altermagnetism and spin splitting", "method": {"name": "r²SCAN+U (U = 2.5 eV on Fe)", "program": "dft", "known_error": "Its classing of a given order agreed with a second analysis for all 137 antiferromagnets in our tests, so it is as sure as the calculated order and structure."}, "notes": ["The remaining notes are on the crystal's structure and ground state.", "In our tests on oxides, the gap in r²SCAN with a U missed measured ones by 0.5 eV on average, and was about as often too wide as too narrow.", "r²SCAN+U can choose the wrong magnetic order, or give one to a crystal that really has none."], "caution": "Some of these results are doubtful; see the notes after them.", "structure": {"cell": {"a": 9.084, "b": 5.669, "c": 12.959, "beta": 118.18}, "sites": [["Na", "4e", 0.1064, 0.1142, 0.1239], ["Na", "4e", 0.2006, 0.5924, 0.0382], ["Na", "4e", 0.3038, 0.0732, 0.9647], ["Na", "4e", 0.3717, 0.6196, 0.8669], ["Fe", "4e", 0.0416, 0.6144, 0.1987], ["Fe", "4e", 0.4557, 0.1589, 0.797], ["O", "4e", 0.0513, 0.2398, 0.9447], ["O", "4e", 0.0807, 0.6697, 0.8213], ["O", "4e", 0.2573, 0.5123, 0.241], ["O", "4e", 0.3903, 0.0645, 0.2025], ["O", "4e", 0.4676, 0.7396, 0.0519]], "relaxed_in": "r²SCAN+U (U = 2.5 eV on Fe)", "starting_structure": "a measured one from the Crystallography Open Database"}, "values": {"is_altermagnet": false, "largest_spin_moment_within_a_sphere_μB": 3.64, "best_other_order_less_best_altermagnet_meV_per_magnetic_atom": -0.4}, "ground_state": {"method": "r²SCAN+U", "program": "dft", "energy_above_hull_meV_per_atom": 9, "magnetic_order": "antiferromagnetic"}, "notes_on_the_results": {"notes": ["In the calculated order, spins are opposed in all of the Fe2–Fe2 pairs at 3.33 Å and in all of the Fe1–Fe1 pairs at 3.36 Å. An element's sites are numbered as they come in the structure. The real crystal's pattern can be another.", "It isn't an altermagnet, since an inversion takes one spin's atoms to the other's, which makes the two spins' bands the same at every k-point. Of the orders that were searched, the best altermagnet lies within 0.5 meV per Fe of it, which is too close to rank. That compares the best order of each sort on the structure and k-points of the search's rougher runs, and so leaves out what each gains by relaxing."]}}